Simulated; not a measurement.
{"formula": "La3Pd2PtSn3", "space_group": "P-62m", "property": "relaxed structure and formation energy", "method": {"name": "r²SCAN", "program": "dft", "known_error": "On alloys and other crystals with few anions or none in our tests, it missed measured formation enthalpies by 0.05 eV per atom and volumes by 1.5% on average. Its competing phases and elements may have used any of our builds. Put on one zero, their energies agreed within 0.13 meV per atom in nine of ten, but about one magnetic run in fifty ended in another state."}, "notes": ["A learned potential took the relaxation's first steps, and DFT finished it. No distortion of lower symmetry was looked for, except any that an order of spins or orbitals brings, so the crystal may be unstable against one.", "The values with spin–orbit coupling rest on a further run, with no atom moved. All the others leave it out.", "The hull is built from a list of measured and predicted phases of these elements, in the same method. Most of those were relaxed by a learned potential and then loosely by DFT, which in a few left the potential's cell as it was.", "In our tests the cohesive energies of 22 transition metals missed by 0.4 eV per atom on average, and a compound carries its elements' errors in proportion.", "The states at the Fermi level are averaged over about 0.1 eV.", "The formation energy is relative to double hcp La, fcc Pd (ferromagnetic in r²SCAN, unlike the real metal; the moments lower that metal by about 10 meV per Pd atom), fcc Pt and grey Sn.", "Our list of phases has no other structure of this formula, so none was compared.", "r²SCAN puts grey tin, the reference for Sn, about 0.1 eV per atom too far below white tin, the metal (against the real difference in Mehl et al., arXiv:2010.07168). So a metal's formation energy can be about 0.1 eV too high for each Sn atom, as our fit to measured intermetallics also finds, with a wide scatter. That changes its energy above the hull only where elemental Sn is a competing phase."], "structure": {"cell": {"a": 7.709, "c": 4.195}, "sites": [["La", "3f", 0.4127, 0, 0], ["Pd", "2d", "1/3", "2/3", 0.5], ["Pt", "1a", 0, 0, 0], ["Sn", "3g", 0.7526, 0, 0.5]], "relaxed_in": "r²SCAN", "before_relaxation": {"source": "a calculated one from the Open Quantum Materials Database", "space_group": "P-62m", "cell": {"a": 7.714, "c": 4.218}, "sites": [["La", "3f", 0.4141, 0, 0], ["Pd", "2d", "1/3", "2/3", 0.5], ["Pt", "1a", 0, 0, 0], ["Sn", "3g", 0.7518, 0, 0.5]]}}, "values": {"formation_energy_eV_per_atom": -1.033, "energy_above_hull_meV_per_atom": 14, "cohesive_energy_eV_per_atom": 4.97, "band_gap_eV": 0.0, "states_at_fermi_level_per_eV_per_atom": 0.23, "unenhanced_sommerfeld_coefficient_mJ_per_K2_per_mol_of_atoms": 0.55, "density_g_per_cm3": 9.08, "volume_Å3_per_atom": 23.99, "magnetic_order": "none", "formation_energy_with_spin_orbit_eV_per_atom": -1.027, "band_gap_with_spin_orbit_eV": 0.0, "states_at_fermi_level_with_spin_orbit_per_eV_per_atom": 0.24, "dimensions_of_bonding": 3, "is_polar": false, "nearest_neighbours_Å": {"Pt–Sn": 2.83, "Pd–Sn": 2.96, "La–Pd": 3.13}, "neighbours": {"La": "4 Pd at 3.13 Å, 1 Pt at 3.18 Å, 6 Sn (2 at 3.36 and 4 at 3.48 Å) and 4 La at 4.03 Å", "Pd": "3 Sn at 2.96 Å and 6 La at 3.13 Å", "Pt": "6 Sn at 2.83 Å and 3 La at 3.18 Å", "Sn": "2 Pt at 2.83 Å, 2 Pd at 2.96 Å, 2 Sn at 3.30 Å and 6 La (2 at 3.36 and 4 at 3.48 Å)"}, "lowest_mixture_of_other_formulas": [{"formula": "LaPdSn", "space_group": "P-62m", "share_of_atoms": 0.5, "formation_energy_eV_per_atom": -0.985, "structure_is_from": "the Materials Project"}, {"formula": "La3PdPt2Sn3", "space_group": "P-62m", "share_of_atoms": 0.5, "formation_energy_eV_per_atom": -1.11, "structure_is_from": "OQMD"}], "energy_above_that_mixture_meV_per_atom": 14}, "notes_on_the_results": {"notes": ["No lower state came from starting with parallel spins."]}, "run_times": {"relaxation_and_ground_state": ["The learned potential PET-MAD, first guess at the structure, which DFT may not use (9 atoms): 16 s on 4 vCPUs (AMD EPYC).", "r²SCAN single point, 5 runs (9 atoms): from 12 s (225 k-points, light settings) to 29 s (588 k-points) on 4 vCPUs (AMD EPYC), summing to 1.7 min.", "r²SCAN relaxation (9 atoms, 225 k-points, 4 steps): 26 s on 4 vCPUs (AMD EPYC).", "r²SCAN single point with band energies (9 atoms, 250 k-points, bands at 120 k-points): 16 s on 16 vCPUs (AMD EPYC).", "r²SCAN single point with density of states (9 atoms, 112 k-points, 896-point k-mesh for the density of states): 25 s on 4 vCPUs (AMD EPYC).", "r²SCAN+SOC single point with density of states (9 atoms, 112 k-points, 896-point k-mesh for the density of states): 30 s on 16 vCPUs (AMD EPYC).", "Together these used 24 vCPU-minutes."]}}